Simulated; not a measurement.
{"formula": "AgScS2", "space_group": "P-3m1", "property": "point defect", "of": {"defect": "interstitial Sc"}, "method": {"name": "r²SCAN supercell at one k-point, searched from several starting structures in PBEsol, corrected for its size, and set against HSE06's band edges", "program": "VASP 6.6.1, with our DFT code for the band edges and the permittivity, and pydefect 0.10.1 for the correction"}, "notes": ["Charges from +3 to +1 were calculated, in a supercell of 48 atoms whose images lie 9.8 Å apart. There, at one mean-value k-point, away from Γ, VASP relaxed eight defect structures with PBEsol, and then, with r²SCAN, the best at each charge that the defect held. A relaxation stops, often at its first step in the second functional, once it is predicted to gain under 4 meV more in the first or 8 meV in the second, and that gain is counted. One that runs out of steps may have up to 50 meV left. The size correction (after Kumagai and Oba) uses a static permittivity of 15 to 30 by axis.", "Only its likeliest places were calculated, so a lower one may have been missed. Only the nearest neighbours are listed, so longer bonds may be left out.", "The remaining notes are on the crystal's structure and ground state.", "r²SCAN puts Cu's and Ag's filled d levels too high, so such a compound's gap is typically 0.6 to 1.1 eV too narrow, and can close."], "caution": "Some of these results are doubtful; see the notes after them.", "structure": {"cell": {"a": 3.718, "c": 6.434}, "sites": [["Ag", "1a", 0, 0, 0], ["Sc", "1b", 0, 0, 0.5], ["S", "2d", "1/3", "2/3", 0.2739]], "relaxed_in": "r²SCAN", "starting_structure": "a calculated one from the Open Quantum Materials Database"}, "values": {"host_band_gap_eV": 1.94, "stable_charges": [3, 2, 1, 0], "further_charges_may_be_stable": true, "transition_levels": [{"charges": "+3/+2", "above_valence_band_eV": 1.82, "below_conduction_band_eV": 0.12, "kind": "shallow donor"}, {"charges": "+2/+1", "above_valence_band_eV": 1.88, "below_conduction_band_eV": 0.05, "kind": "shallow donor"}, {"charges": "+1/0", "above_valence_band_eV": 1.92, "below_conduction_band_eV": 0.01, "kind": "shallow donor"}], "formation_energy_with_fermi_level_at_valence_band_top_eV": {"+3": -0.09, "+2": 1.73, "+1": 3.61, "0": 5.53}, "formation_energy_with_fermi_level_in_mid_gap_eV": 2.82, "growth_for_these_energies": {"favours_the_defect": "most", "chemical_potentials_from_elements_at_0_K_eV": {"Sc": -4.88}, "in_equilibrium_with": ["elemental Ag", "solid Sc₂S₃ from the Materials Project"]}, "opposite_growth": {"chemical_potentials_from_elements_at_0_K_eV": {"Sc": -5.46}, "in_equilibrium_with": ["solid AgS₂ (structure by analogy)"], "adds_to_formation_energy_eV": 0.57}}, "ground_state": {"method": "r²SCAN", "program": "our DFT code", "energy_above_hull_meV_per_atom": 0, "magnetic_order": "none"}, "notes_on_the_results": {"notes": ["Aligned by the mean electrostatic potential, HSE06's valence-band top lies 0.39 eV below r²SCAN's, and its conduction-band bottom 0.26 eV above r²SCAN's, whose gap is 1.29 eV with the supercell's settings. Unless it is said below, a deep level stays put while those edges move, so its depth changes by that edge's shift.", "The level (+3/+2) is shallow: no deeper state of its electron was found by a search that began in PBEsol, and a hydrogen-like model with a calculated band mass of 0.57 free-electron masses binds it by roughly 0.12 eV. The level (+2/+1) is shallow: no deeper state of its electron was found by a search that began in PBEsol, and a hydrogen-like model with a calculated band mass of 0.57 free-electron masses binds it by roughly 0.053 eV. The level (+1/0) is shallow: no supercell had that charge, and a hydrogen-like model with a calculated band mass of 0.57 free-electron masses binds it by roughly 0.013 eV.", "At a charge of +3, it has 4 S at 2.40 to 2.43 Å, and 2 Ag atoms have moved 1.2 to 1.5 Å away from it.", "At a charge of +1 it or the atoms near it can rearrange, but the best such structure that was found misses being stable by 0.12 eV where it comes nearest: it has 4 S at 2.41 to 2.46 Å, and 3 Ag atoms have moved 0.9 to 1.2 Å away from it.", "From its element at 0 K, whatever else that would form, it costs 4.88 eV less.", "Where Sc has a partly filled d or f shell, its levels are less sure, since r²SCAN misplaces such a shell. No run was made at a charge of 0, so a deeper state there isn't ruled out. No run was made at a negative charge, since the search stops where PBEsol shows no level of the defect's own for more electrons, so such a state isn't ruled out.", "With the Fermi level less than 0.03 eV above the valence-band top its energy is below zero, so it would form until it had pushed the Fermi level back.", "Another form of this crystal is 4 meV per atom lower, so this one may be unstable to a distortion that this supercell can't hold."], "on_the_method": {"known_error": "This sort of defect wasn't checked systematically, but donors' levels deeper than 0.1 eV were 0.4 eV from measured ones on average, and anion vacancies' 0.6 eV; formation energies were 0.5 eV off for Schottky and Frenkel pairs, nearly all in halides, and a like calculation of neutral oxygen vacancies was 0.8 eV off."}}, "run_times": {"this_property": ["Our DFT code, r²SCAN single point (4 atoms, 144 k-points): 7 s on 4 vCPUs (Intel Xeon).", "Our DFT code, HSE06 single point with band energies (4 atoms, 243 k-points, bands at 3 k-points): 30 s on 16 vCPUs (Intel Xeon).", "Our DFT code, r²SCAN single point with band energies (4 atoms, 288 k-points, bands at 4 k-points): 8 s on 4 vCPUs (Intel Xeon).", "Our DFT code, r²SCAN DFPT Γ-point phonons, permittivity and Born charges with their ground state (4 atoms, 243 k-points, further k-points of its own for the field's response): 41 s on 4 vCPUs (AMD EPYC).", "Our DFT code, r²SCAN DFPT Γ-point phonons with their ground state (4 atoms, 972 k-points): 13 s on 16 vCPUs (AMD EPYC).", "pydefect, finite-size charge corrections, 11 runs: 2 to 3 s each on 4 vCPUs (AMD EPYC), summing to 23 s.", "Its runs, timed or not, include those on the perfect crystal, and any on an element, but not those behind its hull of competing phases."]}}